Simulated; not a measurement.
{"formula": "YbHg", "space_group": "Pm-3m", "property": "Bader charges", "method": {"name": "r²SCAN, with Bader's analysis of the density", "program": "our DFT code", "known_error": "In our tests on over 100 crystals, our DFT code's and VASP's mean charges of an element differed by 0.01 e in the median, and by about 0.3 e at most, in perchlorates, where our DFT code's match a calculation with all the electrons."}, "notes": ["A Bader charge is not an oxidation state: in a salt it's usually smaller, and in an alloy it also counts how the atoms share the space.", "Our own script averages the atoms' charges, and gives any maximum of the density on a bond between two like atoms of a non-metal or metalloid to those atoms.", "Electrons between the atoms, as in an electride, count as an atom's unless the density has a maximum there.", "The values leave out spin–orbit coupling.", "The remaining notes are on the crystal's structure and ground state.", "r²SCAN binds trivalent Yb too weakly, by about 0.6 eV for each Yb atom beyond its usual error, and divalent YbCl₂ by 0.4, in our tests against measurement. It also puts Yb's filled 4f levels too high, which narrows the gap of a compound of divalent Yb or closes it."], "caution": "The crystal's structure or ground state is in some doubt; see the notes after the results.", "structure": {"cell": {"a": 3.7}, "sites": [["Yb", "1a", 0, 0, 0], ["Hg", "1b", 0.5, 0.5, 0.5]], "relaxed_in": "r²SCAN", "starting_structure": "a measured one from the Crystallography Open Database"}, "values": {"mean_charges_e": {"Yb": 1.33, "Hg": -1.33}, "mean_basin_volumes_Å3": {"Yb": 17.9, "Hg": 32.8}}, "ground_state": {"method": "r²SCAN", "program": "our DFT code", "energy_above_hull_meV_per_atom": 0, "magnetic_order": "none"}, "notes_on_the_results": {"notes": ["The remaining notes are on the crystal's structure and ground state.", "Spin–orbit coupling takes the ground state's density of states at the Fermi level from 0.94 to 1.66 per eV per atom. So large a change may come from a sharp peak, and is then unreliable."]}, "run_times": {"this_property": ["Our DFT code, r²SCAN single point with Bader charges (2 atoms, 4,394 k-points): 8 s on 4 vCPUs (Intel Xeon)."]}}